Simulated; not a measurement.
{"property": "formation energy and charge levels of a defect in a 2D semiconductor or insulator", "host": "monolayer ZrNCl (β)", "formula": "ZrNCl", "defect": "vanadium (V) on a site of Zr", "symbol": "V_Zr", "series": ["Atoms on a site of Zr, in monolayer ZrNCl, with what is put in changing", "Monolayers with V on the site of a cation, with the host changing"], "method": "Plane-wave PAW DFT in our DFT code, on a free-standing monolayer that repeats only in its plane, with no symmetry and no vibrations. r²SCAN+rVV10 made 80 rough relaxations in a cell of 72 sites at one k-point, from different sites, remade bonds, random moves and net spins, and from the lowest neutral shapes among 120 relaxations in the learned potential PET-MAD and in another. r²SCAN+rVV10 relaxed the lowest few at each charge in the main cell of 162 sites at Γ, and HSE06, which has no dispersion here, relaxed the lowest few of those, and each charge's shape at the next. r²SCAN+rVV10 also tried HSE06's lowest. rev-vdW-DF2 relaxed only r²SCAN+rVV10's lowest, or failing that HSE06's. Each of these three functionals has its own lattice, which is held. Forces were brought under 0.025 eV/Å. The charges from −2 to +2 were tried. The screened hybrid is a single point on HSE06's structure. It is r²SCAN with a share of exact exchange that follows the sheet's calculated screening, from 16% at short range to 100% at long range. Spin–orbit coupling is only in the values that name it, which are single points with any moment along the normal. Each listed charge's lowest state in the main cell was tested by our DFT code's search for lower electronic states. A charged cell is corrected to a lone defect by our own form of the dielectric-slab correction (after Komsa and others, Phys. Rev. X 4, 031044), with r²SCAN+rVV10's static polarisabilities and the far atoms' potentials.", "lab_check_and_known_error": "This kind missed its lab check for levels, sites and ionisation energies, and passed it for the type of doping. The levels were measured by tunnelling in Mo and W dichalcogenides on substrates, while these sheets are free, and are themselves uncertain by 0.1 to 0.35 eV. With spin–orbit shifts added, HSE06's one-electron levels missed 21 measured depths by 0.30 eV on average (14% of the gap, against a mark of 10%), mostly by being shallower, and ordered 87% of clearly different pairs rightly. Its charge transition levels missed 12 by 0.29 eV (15%), the screened hybrid's by 0.27 (14%), and both ordered only 55% rightly. HSE06 had the measured type of doping in 24 of 26 cases, and the site, shape or spin in 10 of 14, some of them measured on thicker crystals, and two hosts' ionisation energies missed by 3% on average. Before doubtful measurements were set aside those were 25 of 29, 10 of 15 and, for three hosts, 6%. No formation energy was checked against a measurement. In r²SCAN+rVV10, and mostly in Mo and W dichalcogenides, a cell about twice as large moved formation energies and levels by 0.02 eV on average (under 1% of the mean energy or gap), though a shallow carrier's can move by 0.2. In that functional VASP repeated 49 formation energies to 0.02 eV on average (0.7% of their mean size), and 99 levels to under 0.01 eV (0.3% of the gap). In 59 cases from across this kind, a search with three times the starts found an HSE06 state that was over 0.1 eV lower (4% of a typical gap) at 10 of 195 charges, by up to 0.85 eV, though at none in a Mo or W dichalcogenide.", "definitions": "A defect counts as named while its guests stay near their sites and no other atom leaves its own by most of a bond. Other defects of the same atoms, such as swaps, weren't searched in full. Charge transition levels are thermodynamic, between the lowest shapes and spins found at each charge, and include the weakly screened energy of charging a sheet in vacuum. Of the band gaps, only the screened hybrid's and G₀W₀'s have that energy too, so a level just beyond another method's edge (a negative depth) can be inside a free sheet's gap. The screened hybrid's depths can be a few tenths of an eV too large, as its gap is mostly wider than G₀W₀'s and lacks spin–orbit coupling. A substrate or a dielectric would narrow the gap, and make donors and acceptors shallower. A carrier spreads over the cell if its mean weight on the outer half of the atoms is over 60% of that on all. A charge that is only such a carrier isn't counted, and a method that doesn't hold a charge has no value for its levels. A defect that is positive at mid-gap acts as a donor, and one that is negative as an acceptor, while a neutral one may still be a deep trap. There two charges are given where a level lies within 0.1 eV, and a neutral defect's spread carrier counts as given up. The screening length is 2π times the in-plane polarisability. One-electron levels are Kohn–Sham eigenvalues above that method's valence band, aligned by the far atoms with no charge correction. They're among the ten bands on either side of the last filled one, less those that spread over the cell. Without spin or spin–orbit coupling each holds two electrons. HSE06's solid reservoirs have r²SCAN+rVV10's cells, which are scaled to its own minimum unless they hold layers, chains or molecules. In a limit that is rich in one of the host's elements, the monolayer sets the other's, and no further compound is considered. A method in which the monolayer is unstable against its elements has no such limits. Heights count from the bent sheet, and nearest atoms are in Å from the defect's middle, with z along the normal. Moments are Hirshfeld's. A small v is a vacancy.", "notes": ["HSE06 suits metals poorly, so its formation energies that rest on metallic vanadium are less sure, though the levels don't rest on that. In HSE06, r²SCAN+rVV10 and rev-vdW-DF2 that metal has a cohesion of about 3.5, 4.9 and 5.6 eV an atom.", "In r²SCAN+rVV10 the level to the charge +2 lies well inside the valence band, and isn't listed.", "At the charge -2, HSE06 didn't hold a further electron at the defect."], "host_values": {"lattice_constants_Å": {"HSE06": [3.604], "r²SCAN+rVV10": [3.604], "rev-vdW-DF2": [3.609]}, "bonds_in_HSE06_Å": {"Zr–N": [2.13, 2.15], "Zr–Cl": [2.75]}, "band_gap_eV": {"HSE06": 2.89, "screened hybrid": 3.88, "r²SCAN+rVV10": 2.19, "rev-vdW-DF2": 1.91, "r²SCAN+rVV10 with spin–orbit coupling": 2.19, "G₀W₀ from r²SCAN, on HSE06's structure": 3.54}, "valence_band_from_the_vacuum_eV": {"HSE06": -7.43, "screened hybrid": -7.97, "r²SCAN+rVV10": -6.95, "rev-vdW-DF2": -6.88, "r²SCAN+rVV10 with spin–orbit coupling": -6.95}, "static_screening_length_in_r²SCAN+rVV10_Å": 63.2, "carriers_trapped_by_the_perfect_sheet": {"about": "In the same cells and methods, the sheet with no defect was searched for a pair of holes or of electrons that traps itself, from joined atoms and broken bonds, and in HSE06 for a single carrier, from a few distortions. A positive depth means that they are lower trapped than in the band, and a negative one that the state is metastable. No barrier to trapping was calculated, and none of this was checked against a measurement.", "states": [{"carriers": "two holes", "structure_in_HSE06": "Of the host's atoms, these have drawn together: N–N from 2.69 to 1.55 Å.", "transition": "(+2/0)", "above_the_valence_band_eV": {"HSE06": -0.13, "screened hybrid": 0.3, "r²SCAN+rVV10": -0.67}}]}, "formation_energy_eV_per_formula_unit": {"HSE06": -5.98, "r²SCAN+rVV10": -6.49, "rev-vdW-DF2": -5.94}}, "formation_energy_when_neutral_eV": {"from non-magnetic bcc V and hcp Zr": {"HSE06": 2.88, "r²SCAN+rVV10": 3.31, "rev-vdW-DF2": 3.35}}, "charge_with_the_Fermi_level_at_mid_gap": {"HSE06": "+1 or 0", "screened hybrid": "+1 or 0", "r²SCAN+rVV10": "+1", "rev-vdW-DF2": "+1"}, "charges_stable_within_the_gap": {"HSE06": [1, 0, -1], "screened hybrid": [1, 0, -1]}, "charge_transition_levels": [{"transition": "(+1/0)", "from_the_vacuum_eV": {"HSE06": -5.9, "screened hybrid": -5.95, "r²SCAN+rVV10": -5.6, "rev-vdW-DF2": -5.47, "r²SCAN+rVV10 with spin–orbit coupling": -5.6}, "above_the_valence_band_eV": {"HSE06": 1.53, "screened hybrid": 2.02, "r²SCAN+rVV10": 1.35, "rev-vdW-DF2": 1.41, "r²SCAN+rVV10 with spin–orbit coupling": 1.35}, "below_the_conduction_band_eV": {"HSE06": 1.36, "screened hybrid": 1.86, "r²SCAN+rVV10": 0.84, "rev-vdW-DF2": 0.51, "r²SCAN+rVV10 with spin–orbit coupling": 0.84}}, {"transition": "(0/-1)", "from_the_vacuum_eV": {"HSE06": -5.29, "screened hybrid": -5.4, "r²SCAN+rVV10": -5.05, "rev-vdW-DF2": -4.89, "r²SCAN+rVV10 with spin–orbit coupling": -5.05}, "above_the_valence_band_eV": {"HSE06": 2.14, "screened hybrid": 2.57, "r²SCAN+rVV10": 1.9, "rev-vdW-DF2": 1.99, "r²SCAN+rVV10 with spin–orbit coupling": 1.9}, "below_the_conduction_band_eV": {"HSE06": 0.75, "screened hybrid": 1.31, "r²SCAN+rVV10": 0.29, "rev-vdW-DF2": -0.07, "r²SCAN+rVV10 with spin–orbit coupling": 0.29}}], "agreement_of_the_methods": "HSE06, r²SCAN+rVV10 and rev-vdW-DF2 agree on the sign of the formation energy from the elements, and span 0.47 eV, or 14% of the largest. HSE06, screened hybrid, r²SCAN+rVV10 and rev-vdW-DF2 agree on its charge at mid-gap, though a level lies close to there. From the vacuum, the 4 functionals' (+1/0) levels span 0.48 eV, or 17% of HSE06's gap. From the vacuum, the 4 functionals' (0/-1) levels span 0.51 eV, or 18% of HSE06's gap.", "states": [{"charge": 1, "method": "HSE06", "net_spin_μB": 0, "structure": "One V lies 0.57 Å inwards from a site of Zr, with 4 N at 1.77 and 1.82 (×3) Å and 9 Zr at 3.01 (×3) and 3.60 (×6) Å. From it, that site's other neighbours are 3 Cl at 3.33 Å.", "Bader_charges_e": ["V +2.04"], "one_electron_levels_in_the_gap_eV": {"HSE06": [], "r²SCAN+rVV10 with spin–orbit coupling": ["2.03 (×4): empty", "2.14 (×4): empty"]}, "charge_correction_eV": 0.83, "nearest_atoms": ["V 0.00 0.00 0.69", "N 0.00 0.00 -1.08", "N 1.57 0.91 0.78", "N 0.00 -1.82 0.78", "N -1.58 0.91 0.78", "Cl 1.97 -1.14 3.12", "Cl -1.97 -1.14 3.12", "Cl 0.00 2.28 3.12", "Zr 1.84 1.06 -1.44", "Zr 0.00 -2.13 -1.44", "Zr -1.84 1.06 -1.44", "Zr -1.74 3.10 1.30", "Zr 1.81 -3.05 1.30", "Zr 3.55 -0.04 1.30", "Zr 1.74 3.10 1.30", "Zr -1.81 -3.05 1.30", "Zr -3.55 -0.04 1.30", "N 3.56 0.02 -0.87", "N 1.80 3.07 -0.87", "N -3.56 0.02 -0.87", "N -1.80 3.07 -0.87", "N 1.76 -3.09 -0.87", "N -1.76 -3.09 -0.87", "N 0.00 4.17 0.80", "N -3.61 -2.08 0.80", "N 3.61 -2.08 0.80"]}, {"charge": 0, "method": "HSE06", "net_spin_μB": 1, "structure": "One V lies 0.35 Å inwards from a site of Zr, with 4 N at 1.84, 1.91 and 1.96 (×2) Å, 1 Cl at 3.02 Å and 9 Zr at 3.07, 3.12 (×2), 3.54 (×2) and 3.58 (×4) Å. From it, that site's other neighbours are 2 Cl at 3.10 Å.", "largest_moments_μB": ["V 0.95"], "Bader_charges_e": ["V +1.95"], "one_electron_levels_in_the_gap_eV": {"HSE06": ["0.51: up, filled, 52% on V, 32% on N, 8% on Cl, 8% on Zr"], "r²SCAN+rVV10 with spin–orbit coupling": ["1.24: filled", "2.06: empty"]}, "nearest_atoms": ["V 0.00 0.00 0.92", "N 1.59 0.92 0.82", "N -0.04 -0.02 -0.99", "N -0.01 -1.96 0.77", "N -1.70 0.97 0.77", "Cl -1.85 -1.07 3.05", "Cl -0.04 2.19 3.10", "Cl 1.88 -1.13 3.10", "Zr 1.76 1.02 -1.38", "Zr -0.02 -2.11 -1.38", "Zr -1.84 1.04 -1.38", "Zr -1.81 -3.07 1.27", "Zr -3.56 -0.03 1.27", "Zr 3.52 -0.06 1.30", "Zr 1.71 3.08 1.30", "Zr -1.79 3.06 1.28", "Zr 1.76 -3.08 1.28", "N 3.53 0.00 -0.85", "N 1.76 3.06 -0.85", "N 1.77 -3.13 -0.88", "N -1.82 3.10 -0.88", "N -1.81 -3.12 -0.88", "N -3.61 -0.01 -0.88", "N 3.58 -2.10 0.82", "N -0.03 4.15 0.82", "N -3.62 -2.09 0.81"]}, {"charge": -1, "method": "HSE06", "net_spin_μB": 2, "structure": "One V lies 0.07 Å inwards from a site of Zr, with 4 N at 2.09 Å, 3 Cl at 2.76 Å and 9 Zr at 3.25 (×3) and 3.56 (×6) Å.", "largest_moments_μB": ["V 1.82"], "Bader_charges_e": ["V +1.79"], "one_electron_levels_in_the_gap_eV": {"HSE06": ["0.62 (×2): up, filled, 56% on V, 28% on N, 9% on Zr, 7% on Cl"], "r²SCAN+rVV10 with spin–orbit coupling": ["1.30 (×2): filled"]}, "charge_correction_eV": 0.88, "nearest_atoms": ["V 0.00 0.00 1.21", "N 1.78 1.03 0.81", "N 0.00 -2.05 0.81", "N -1.78 1.03 0.81", "N 0.00 0.00 -0.90", "Cl 0.00 2.05 3.04", "Cl 1.78 -1.03 3.04", "Cl -1.78 -1.03 3.04", "Zr 1.78 1.03 -1.31", "Zr 0.00 -2.06 -1.31", "Zr -1.78 1.03 -1.31", "Zr -1.78 3.08 1.28", "Zr 1.78 -3.08 1.28", "Zr 3.56 0.00 1.28", "Zr 1.78 3.08 1.28", "Zr -1.78 -3.08 1.28", "Zr -3.56 0.00 1.28", "N -1.80 3.13 -0.87", "N 1.81 -3.12 -0.87", "N 3.60 -0.01 -0.87", "N 1.79 3.13 -0.87", "N -1.81 -3.12 -0.87", "N -3.60 -0.01 -0.87", "N 0.00 4.16 0.84", "N 3.61 -2.08 0.84", "N -3.61 -2.08 0.84"]}], "lowest_neutral_shapes_of_the_search": [{"method": "r²SCAN+rVV10, roughly, in the small cell", "above_the_lowest_eV": 0.0, "net_spin_μB": 1, "structure": "One V lies 0.33 Å inwards from a site of Zr, with 4 N at 1.86, 1.93 and 1.96 (×2) Å, 1 Cl at 3.00 Å and 9 Zr at 3.10, 3.13 (×2), 3.55 (×3), 3.58 (×2) and 3.59 Å. From it, that site's other neighbours are 2 Cl at 3.06 Å."}, {"method": "r²SCAN+rVV10, roughly, in the small cell", "above_the_lowest_eV": 1.66, "net_spin_μB": 3, "structure": "One V lies on a site of Zr, with 4 N at 2.06 (×3) and 2.21 Å, 3 Cl at 2.71 Å and 9 Zr at 3.34 (×2), 3.36 and 3.56 (×6) Å."}], "run_times": ["r²SCAN+rVV10 single point in our DFT code (72 atoms): 18 s on 4 vCPUs (AMD EPYC).", "r²SCAN+rVV10 rough relaxations of the search, up to eight in turn, in our DFT code, 19 runs (72 atoms): 64 to 1,295 s each on 4 vCPUs (AMD EPYC 9755).", "relaxations with a learned potential, and not DFT (72 atoms): 6 s on one shared H100.", "relaxations with the learned potential PET-MAD, and not DFT (72 atoms): 166 s on 16 vCPUs (Intel Xeon).", "r²SCAN+rVV10 single point in our DFT code, 5 runs (162 atoms): 46 to 232 s each on 16 vCPUs (AMD EPYC, AMD EPYC 9755, Intel Xeon 6975P-C).", "r²SCAN+rVV10 relaxation in our DFT code, 10 runs (162 atoms): 142 to 503 s each on 16 vCPUs (AMD EPYC 9755, Intel Xeon 6975P-C, Intel Xeon Platinum 8259CL).", "HSE06 single point in our DFT code (162 atoms): 19 s on one H200.", "HSE06 relaxation in our DFT code, 8 runs (162 atoms): 15 to 47 s each on one H100.", "HSE06 search for a lower electronic state in our DFT code, 3 runs (162 atoms): 61 to 81 s each on one H100.", "r²SCAN+rVV10 search for a lower electronic state in our DFT code, 3 runs (162 atoms): 405 to 625 s each on 16 vCPUs (AMD EPYC 9755, Intel Xeon 6975P-C).", "screened hybrid single point in our DFT code (162 atoms): 34 s on one H200.", "screened hybrid single point with a search for a lower electronic state in our DFT code, 3 runs (162 atoms): 55 to 148 s each on one H100.", "rev-vdW-DF2 single point in our DFT code (162 atoms): 36 s on 16 vCPUs (AMD EPYC).", "rev-vdW-DF2 relaxation with a search for a lower electronic state in our DFT code, 3 runs (162 atoms): 153 to 725 s each on 16 vCPUs (AMD EPYC 9755).", "r²SCAN+rVV10 spin–orbit single point in our DFT code (162 atoms): 17 s on one H200.", "r²SCAN+rVV10 spin–orbit single point with a search for a lower electronic state in our DFT code, 3 runs (162 atoms): 24 to 48 s each on one H100."]}